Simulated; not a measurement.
{"molecule": "CrH", "what": "The cross section and rate for the ionisation of chromium monohydride by electrons, with its polarisability, in the gas", "formula": "HCr", "about": "Each species is calculated as one molecule in vacuum, in its lowest form found. Molecules are chosen to fill series, and some have never been made.", "series": ["The ions of MH, in the gas", "The ions of CrX, in the gas"], "method": {"structure": "The lowest form found of the neutral, a sextet, from starts that the learned potential OrbMol-v2 proposed. It was relaxed in ωB97X-D3(BJ), in PySCF.", "cross_section": "The binary-encounter-Bethe (BEB) model of Kim and Rudd (Phys. Rev. A 50, 3954), a formula with no fitted constant, on the binding and kinetic energies of Hartree–Fock orbitals from PySCF 2.15.1. Those are in def2-TZVP. The level with the largest share (68%) of the orbital that ωB97X-D3(BJ)'s ion lacks is moved to ωB97M-V's vertical ionisation energy, as is any that lies above that, and the others keep Hartree–Fock's energies, which are often too deep. The rates depend strongly on those levels, so they're rougher than the peak. It's the total over all the ions that a collision gives, but leaves out excitation followed by autoionisation. Orbitals of like energies are listed together. Atoms beyond Ne have that basis uncontracted, and SBKJC core potentials, after Huo and Kim (Chem. Phys. Lett. 319, 576). Ionisation from those cores is left out.", "on_G₀W₀'s_levels": "The same sum, on ωB97X-D3(BJ)'s orbitals in that basis, with their binding energies from PySCF's G₀W₀ (density-fitted, by analytic continuation), and with no level moved. Each estimates a band of the photoelectron spectrum, without spin–orbit coupling, though beyond about 20 eV a real band often breaks up into satellites. Levels that DFT puts deeper than 40 eV only keep DFT's energies, and are marked so. A level's make-up is Löwdin's, in the free atoms' orbitals. Each spin has levels of its own, which only roughly stand for the ion's multiplets.", "dipole_and_polarisability": "ωB97M-V without its VV10 term, in PySCF, with all electrons in x2c-TZVPPall and diffuse functions. The polarisability is the electronic part alone, from the dipole in small static fields."}, "checks_against_measurements": ["On 1 measured peak cross section of a transition metal's compound, BEB on Hartree–Fock's levels is off by 0.30 Å² (2.0%), but that is too few to judge. BEB on G₀W₀'s levels is off by 9.7%.", "The rates, and the cross sections away from the peak, aren't checked.", "On 23 measured first photoelectron bands of transition metals' compounds (mostly closed shells), G₀W₀ is off by a mean of 0.25 eV (2.6%) and at most 0.7 eV, which passes the limit of 5% that was set beforehand. Their deeper levels aren't checked.", "On 16 measured polarisabilities (of hydrides, halides, three metallocenes and OsO4), ωB97M-V is off by a mean of 0.31 Å³ (3.6%), which passes the limit of 6% that was set beforehand, as do its trends. It had no case like this one, so this counts as unchecked."], "vertical_ionisation_energy_eV": {"ωB97M-V": 7.55, "PBE0-D3(BJ)": 7.77, "r²SCAN-D4": 7.94, "B2GP-PLYP-D3(BJ)": 7.63, "CCSD(T)": 7.61}, "Hartree–Fock_orbitals_[binding_eV,kinetic_eV,electrons]": [[7.1, 25.7, 1, "moved to the ionisation energy"], [10.1, 15.7, 1], [10.8, 23.4, 1], [13.3, 143.2, 2], [14.1, 145.8, 2], [53.9, 82.7, 2], [55.2, 82.6, 1], [65.5, 83.9, 3], [90.3, 45.3, 1], [99.6, 45.7, 1]], "BEB_cross_section_Å²": {"8 eV": 0.0659, "10 eV": 0.368, "12 eV": 0.894, "15 eV": 1.7, "20 eV": 2.79, "30 eV": 3.92, "50 eV": 4.53, "70 eV": 4.55, "100 eV": 4.33, "200 eV": 3.48, "500 eV": 2.13, "1000 eV": 1.33}, "its_peak": {"eV": 60, "Å²": 4.57}, "BEB_rate_coefficient_for_Maxwellian_electrons_m³_per_s": {"kT = 2 eV": {"value": 4.7e-16, "with_the_methods'_highest_and_lowest_ionisation_energies": [3.9e-16, 4.7e-16]}, "kT = 3 eV": {"value": 2.6e-15, "with_the_methods'_highest_and_lowest_ionisation_energies": [2.2e-15, 2.6e-15]}, "kT = 5 eV": {"value": 1.2e-14, "with_the_methods'_highest_and_lowest_ionisation_energies": [1.1e-14, 1.2e-14]}, "kT = 10 eV": {"value": 4.4e-14, "with_the_methods'_highest_and_lowest_ionisation_energies": [4.2e-14, 4.4e-14]}}, "on_G₀W₀'s_levels": {"G₀W₀_levels_[binding_eV,kinetic_eV,electrons,make-up]": [[7.5, 61.3, 1, "53% Cr 4s, 41% Cr 3d"], [8.5, 136.5, 4, "98% Cr 3d"], [9.4, 17.9, 1, "72% H 1s"], [9.8, 46.1, 1, "54% H 1s, 33% Cr 3d"], [47.6, 81.8, 3, "100% Cr 3p", "DFT's"], [53.1, 83.0, 3, "100% Cr 3p", "DFT's"], [77.8, 44.8, 1, "100% Cr 3s", "DFT's"], [82.8, 45.3, 1, "100% Cr 3s", "DFT's"]], "BEB_cross_section_Å²": {"8 eV": 0.0418, "10 eV": 0.483, "12 eV": 1.23, "15 eV": 2.2, "20 eV": 3.35, "30 eV": 4.61, "50 eV": 5.43, "70 eV": 5.61, "100 eV": 5.49, "200 eV": 4.56, "500 eV": 2.86, "1000 eV": 1.79}, "its_peak": {"eV": 72, "Å²": 5.61}, "BEB_rate_coefficient_for_Maxwellian_electrons_m³_per_s": {"kT = 2 eV": 5.9e-16, "kT = 3 eV": 3.2e-15, "kT = 5 eV": 1.4e-14, "kT = 10 eV": 5.4e-14}, "agreement": "Its first level, at 7.48 eV, is 1% below ωB97M-V's vertical ionisation energy. Its peak is 23% above that on Hartree–Fock's levels, and its rate at kT = 3 eV is 26% above theirs."}, "in_ωB97M-V": {"dipole_moment_D": 3.5, "mean_polarisability_Å³": 8.81}, "atoms_in_ωB97X-D3(BJ)_Å": "Cr 0.000 0.000 0.000; H -1.409 0.307 0.846", "run_times": ["ωB97X-D3(BJ) relaxations of a neutral species, with its vibrations, and its single points in four functionals and with spin–orbit coupling, and its ions at that structure, its Hartree–Fock orbitals and its dipole in small fields, in PySCF (2 atoms): 88 s on 4 vCPUs (Intel Xeon).", "ωB97X-D3(BJ) single points of a neutral and its cation, with the neutral's Hartree–Fock orbitals and G0W0 levels, in PySCF (2 atoms): 17 s on 4 vCPUs (AMD EPYC)."]}